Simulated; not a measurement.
{"formula": "PtTe2", "space_group": "Pnma", "property": "electric field gradients and quadrupole couplings", "method": {"name": "r²SCAN+rVV10", "program": "dft", "known_error": "These runs use's own PAW data, which differ from the ground state's."}, "notes": ["The gradients are for atoms at rest. Vzz is the tensor's principal value of largest size. A site's number counts its element's sites in the structure's order.", "Spin–orbit coupling is left out, which can move the gradients at and beside Pt and Te. In our tests it moved some heavy elements' by next to nothing, and Bi's in Bi₂Se₃ by over half.", "We haven't compared a gradient at Pt with measurement, so the known error doesn't cover it."], "caution": "Some of these results are doubtful; see the notes after them.", "structure": {"cell": {"a": 13.92, "b": 4.047, "c": 5.352}, "sites": [["Pt", "4c", 0.1274, 0.25, 0.0046], ["Te", "4c", 0.3056, 0.25, 0.2225], ["Te", "4c", 0.4563, 0.25, 0.7554]], "relaxed_in": "r²SCAN+rVV10", "starting_structure": "a calculated one from the Alexandria database"}, "values": {"sites": {"Pt": {"Vzz_1e21_V_per_m2": -5.5, "asymmetry": 0.43, "Vzz_axis": "along b"}, "Te1": {"Vzz_1e21_V_per_m2": -23.9, "asymmetry": 0.75}, "Te2": {"Vzz_1e21_V_per_m2": 23.1, "asymmetry": 0.2}}}, "ground_state": {"method": "r²SCAN+rVV10", "program": "dft", "energy_above_hull_meV_per_atom": 66, "magnetic_order": "none"}, "notes_on_the_results": {"notes": ["By Löwdin's projections in the DFT code, Pt's d orbitals hold 8.96 electrons, and dxy + dx²−y² − (dxz + dyz)/2 − dz² is +0.06, with z along the axis of Vzz. These counts move charge from anions to cations, so they compare only between sites with like neighbours, and to about 0.03 electron. A positive imbalance makes Vzz more positive, but uneven p orbitals, which aren't counted, often outweigh it.", "The gradient at Pt is what is left of large parts that cancel.", "At Te1 and Te2, a coarser mesh of k-points may change the gradient by up to a quarter, or by 0.04 × 10²¹ V/m² where it is small.", "The remaining notes are on the crystal's structure and ground state.", "The crystal lies 66 meV per atom above another structure of this formula, a measured one (COD 1537197) in space group P-3m1."]}, "run_times": {"this_property": ["r²SCAN+rVV10 single point with electric field gradients (12 atoms, 640 k-points): 2.8 min on 4 vCPUs (Intel Xeon).", "r²SCAN+rVV10 single point with electric field gradients on a coarser k-mesh as a check (12 atoms, 288 k-points): 1.7 min on 4 vCPUs (Intel Xeon).", "r²SCAN+rVV10 single point (12 atoms, 288 k-points): 12 s on 16 vCPUs (AMD EPYC).", "Together these used 21 vCPU-minutes."]}}